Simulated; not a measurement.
{"formula": "LiCo(CO3)2·4H2O", "space_group": "Cc", "property": "Bader charges", "method": {"name": "r²SCAN+U+rVV10 (U = 2.3 eV on Co), with Bader's analysis of the density", "program": "our DFT code", "known_error": "In our tests on over 100 crystals, our DFT code's and VASP's mean charges of an element differed by 0.01 e in the median, and by about 0.3 e at most, in perchlorates, where our DFT code's match a calculation with all the electrons."}, "notes": ["Sites are numbered by element in the order of the structure's list, and are given only where an element's atoms differ by 0.05 e or more.", "A Bader charge is not an oxidation state: in a salt it's usually smaller, and in an alloy it also counts how the atoms share the space.", "Our own script averages the atoms' charges, and gives any maximum of the density on a bond between two like atoms of a non-metal or metalloid to those atoms.", "The remaining notes are on the crystal's structure and ground state.", "In a compound of low-spin Fe, Co or Ni without moments, the gap in r²SCAN+U+rVV10 can be too wide as well as too narrow."], "caution": "The crystal's structure or ground state is in some doubt; see the notes after the results.", "values": {"mean_charges_e": {"Li": 0.9, "Co": 1.54, "H": 0.63, "C": 2.36, "O": -1.22}, "charges_of_unlike_sites_e": {"O1": -1.26, "O2": -1.24, "O3": -1.17, "O4": -1.3, "O5": -1.15, "O6": -1.28, "O7": -1.14, "O8": -1.17, "O9": -1.23, "O10": -1.28}, "mean_basin_volumes_Å3": {"Li": 3.1, "Co": 7.6, "H": 1.9, "C": 3.4, "O": 17.0}}, "structure": {"cell": {"a": 7.697, "b": 6.359, "c": 17.898, "beta": 85.31}, "sites": [["Li", "4a", -0.0361, 0.0242, -0.0077], ["Co", "4a", 0.1465, 0.3032, 0.7492], ["H", "4a", 0.0468, 0.4015, 0.997], ["H", "4a", 0.1139, 0.0568, 0.3694], ["H", "4a", 0.2436, 0.5047, 0.5915], ["H", "4a", 0.1365, -0.0392, 0.1036], ["H", "4a", 0.23, 0.2728, 0.0539], ["H", "4a", 0.267, 0.0673, 0.5301], ["H", "4a", 0.4203, 0.4136, 0.8636], ["H", "4a", 0.449, 0.1392, 0.4246], ["C", "4a", 0.3919, 0.4927, 0.7144], ["C", "4a", 0.4024, 0.0061, 0.2834], ["O", "4a", 0.01, 0.1109, 0.3978], ["O", "4a", 0.2631, 0.0922, 0.8031], ["O", "4a", 0.323, 0.3621, 0.6697], ["O", "4a", 0.1647, 0.0107, 0.0524], ["O", "4a", 0.3057, 0.5055, 0.7793], ["O", "4a", 0.2471, 0.4238, 0.0432], ["O", "4a", 0.4918, -0.0119, 0.2198], ["O", "4a", 0.4673, 0.1419, 0.3274], ["O", "4a", 0.5292, 0.4057, 0.1948], ["O", "4a", 0.4449, 0.1678, 0.4786]], "relaxed_in": "r²SCAN+U+rVV10 (U = 2.3 eV on Co)", "starting_structure": "a calculated one from the Alexandria database"}, "ground_state": {"method": "r²SCAN+U+rVV10", "program": "our DFT code", "energy_above_hull_meV_per_atom": 29, "magnetic_order": "none"}, "notes_on_the_results": {"notes": ["The basins leave out 7% of the cell, where the density is under 0.001 electrons per bohr³.", "The remaining notes are on the crystal's structure and ground state.", "The crystal's relaxation moved far from the starting structure."]}, "run_times": {"this_property": ["Our DFT code, r²SCAN+U+rVV10 single point with Bader charges (44 atoms, 100 k-points): 60 s on 16 vCPUs (Intel Xeon)."]}}